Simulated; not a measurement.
{"formula": "NaInThBr6", "space_group": "P-31c", "property": "spin–orbit splittings at the band edges", "method": {"name": "r²SCAN with spin–orbit coupling", "program": "dft", "known_error": "In our tests on 11 semiconductors with no atom heavier than tellurium, r²SCAN's split-off energies were typically 5% under the measured ones (in Carrier and Wei, arXiv:cond-mat/0403409), while its gaps are usually too narrow, and its spin splittings have had only one test against measurement (Sakano et al., arXiv:1205.3005)."}, "notes": ["The bands, and so the gap, were made self-consistent with spin–orbit coupling, with no atom moved.", "The crystal has an inversion, which with time reversal keeps every level twofold, so no band's spins are split.", "The remaining notes are on the crystal's structure and ground state.", "The gap of a halide in r²SCAN+rVV10 is typically 25 to 35% too narrow, by our tests.", "With spin–orbit coupling a gap in r²SCAN+rVV10 is usually too narrow, so it needn't be nearer the real one than the gap without."], "values": {"r²SCAN_gap_without_the_coupling_eV": 2.98, "r²SCAN_gap_with_the_coupling_eV": 2.86, "valence_top_at": "Γ", "conduction_bottom_at": "Γ", "valence_spin_splitting_meV": 0, "valence_spin_splitting_coefficient_α_eV_Å": 0, "conduction_spin_splitting_meV": 0, "conduction_spin_splitting_coefficient_α_eV_Å": 0}, "structure": {"cell": {"a": 7.46, "c": 13.536}, "sites": [["Na", "2c", "1/3", "2/3", 0.25], ["In", "2b", 0, 0, 0], ["Th", "2d", "2/3", "1/3", 0.25], ["Br", "12i", 0.0088, 0.3697, 0.6286]], "relaxed_in": "r²SCAN+rVV10", "starting_structure": "a calculated one from the Alexandria database"}, "ground_state": {"method": "r²SCAN+rVV10", "program": "dft", "energy_above_hull_meV_per_atom": 39, "magnetic_order": "none"}, "notes_on_the_results": {"notes": ["Without the coupling, neither edge is a threefold level that lies clear of the other bands, so no split-off energy is given."]}, "run_times": {"this_property": ["r²SCAN single point, 2 runs (18 atoms): 12 s (75 k-points) and 13 s (18 k-points) on 4 vCPUs.", "r²SCAN single point with band energies (18 atoms, 18 k-points, bands at 28 k-points): 10 s on 16 vCPUs (Intel Xeon).", "r²SCAN single point with band energies (18 atoms, 18 k-points, bands at 9 k-points): 28 s on 4 vCPUs (Intel Xeon).", "r²SCAN+SOC single point with band energies (18 atoms, 18 k-points, with a search for the band edges over many further k-points): 17 s on 16 vCPUs (Intel Xeon).", "Together these used 11 vCPU-minutes."]}}